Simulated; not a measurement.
{"formula": "AgGa(IO3)4", "space_group": "P-1", "property": "refractive index and optical absorption", "method": {"name": "r²SCAN+rVV10 by independent particles, moved to HSE06's gap, without excitons, local fields, phonons or spin–orbit coupling", "program": "dft", "known_error": "In our tests on 54 crystals with direct gaps over 1.2 eV, it missed the refractive index measured below the gap by 3% on average, while Abbe numbers were about a quarter too high, and absorption near the edge was often only half the measured."}, "notes": ["Local fields would lower the index and the absorption most for light polarised perpendicular to its layers. In our tests on four layered semiconductors, that index less the one within the layers was 0.2 to 0.6 too high, so a large birefringence may be half the real one, and a small one many times too small or of the wrong sign. If p, d or f levels of I form a band edge, spin–orbit coupling mixes them, which can brighten a weak or forbidden transition, though not one that parity forbids, and can shrink the spread between polarisations.", "Coordinates of k are in the reciprocal axes of the conventional cell.", "The remaining notes are on the crystal's structure and ground state.", "r²SCAN+rVV10 puts Cu's and Ag's filled d levels too high, so such a compound's gap is typically 0.8 to 1.5 eV too narrow, and can close.", "With spin–orbit coupling a gap in r²SCAN+rVV10 is usually too narrow, so it needn't be nearer the real one than the gap without."], "caution": "Some of these results are doubtful; see the notes after them.", "values": {"refractive_index_at_long_wavelengths": 2.08, "electronic_permittivity": 4.34, "refractive_index_at_589_nm": 2.14, "refractive_index_at_589_nm_by_polarisation": {"at 53° from a": 2.06, "at 38° from b": 2.14, "at 15° from c": 2.22}, "birefringence_at_long_wavelengths": 0.152, "birefringence_at_589_nm": 0.169, "abbe_number": 25, "onset_of_direct_absorption_at_1_per_μm_eV": 4.3, "onset_above_band_gap_eV": 0.04, "onset_of_direct_absorption_at_10_per_μm_eV": 4.72, "direct_absorption_at_589_nm_per_μm": 0, "efficiency_of_an_ideal_solar_cell_0.5_μm_thick_by_direct_absorption_percent": 0.0}, "structure": {"cell": {"a": 7.045, "b": 7.531, "c": 9.973, "alpha": 87.41, "beta": 78.02, "gamma": 79.03}, "sites": [["Ag", "2i", 0.1013, 0.3585, 0.0753], ["Ga", "2i", 0.4218, 0.4919, 0.7771], ["I", "2i", 0.1595, 0.1854, 0.7433], ["I", "2i", 0.2391, 0.7269, 0.4888], ["I", "2i", 0.2916, 0.2241, 0.3527], ["I", "2i", 0.3478, 0.8376, 0.0115], ["O", "2i", 0.0643, 0.2109, 0.2986], ["O", "2i", 0.0954, 0.783, 0.2708], ["O", "2i", 0.1182, 0.1079, 0.9217], ["O", "2i", 0.1633, 0.4208, 0.79], ["O", "2i", 0.1859, 0.3466, 0.5123], ["O", "2i", 0.218, 0.966, 0.5121], ["O", "2i", 0.2651, 0.6843, 0.9069], ["O", "2i", 0.3304, 0.4252, 0.2417], ["O", "2i", 0.3831, 0.6631, 0.6238], ["O", "2i", 0.4559, 0.3306, 0.9345], ["O", "2i", 0.4588, 0.7121, 0.3485], ["O", "2i", 0.4796, 0.0708, 0.1249]], "relaxed_in": "r²SCAN+rVV10", "starting_structure": "a measured one from the Crystallography Open Database"}, "ground_state": {"method": "r²SCAN+rVV10", "program": "dft", "energy_above_hull_meV_per_atom": 0, "magnetic_order": "none"}, "notes_on_the_results": {"notes": ["Every transition is moved up by 1.14 eV, which makes the least direct gap 4.27 eV, as in HSE06. That is also its band gap.", "The transition across r²SCAN+rVV10's least direct gap, at a point near k = (0.45, 0.05, 0.5), is weak: its Kane energy 2|p|²/m is 0.22 eV, as a mean over polarisations. The first transition at that point whose mean Kane energy is 1 eV or more lies 1.39 eV higher.", "Some polarisation reaches 1 per μm at 4.27 eV, and at 4.48 eV all of them do, a spread of 0.21 eV. The first polarisation lies at 27° from c and the last at 20° from b, 86° apart.", "Up to 11 eV, the mean ε₂, smoothed by 0.1 eV, has a peak of 5.5 at 6.1 eV.", "Spin–orbit coupling, which is left out, narrows the least direct gap by 0.12 eV, and may move the onsets by as much.", "The onsets share the error of HSE06's gap. In our tests on crystals other than halides to which it gave 4 to 6 eV, HSE06 missed 14 measured band gaps by 0.4 eV on average, nearly always too narrow, and 28 edges of absorption by as much, either way.", "The remaining notes are on the crystal's structure and ground state.", "The ground state's band edges weren't searched for again with spin–orbit coupling, so its gap with that may be too wide."]}, "run_times": {"this_property": ["HSE06 single point with band energies (36 atoms, 12 k-points, bands at 9 k-points): 52 s on 16 vCPUs (AMD EPYC).", "r²SCAN+rVV10 single point with independent-particle optics (36 atoms, 40 k-points, 280 bands, k·p interpolation between the k-points): 72 s on 16 vCPUs (AMD EPYC).", "r²SCAN+rVV10 single point with independent-particle optics (36 atoms, 40 k-points, 1 k-point for the optics, 57 empty bands): 46 s on 16 vCPUs (AMD EPYC).", "Together these used 45 vCPU-minutes."]}}